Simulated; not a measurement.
{"formula": "Zn2SiO4", "space_group": "Pnma", "property": "point defect", "of": {"defect": "interstitial Si"}, "method": {"name": "r²SCAN supercell at one k-point, searched from several starting structures in PBEsol, corrected for its size, and set against HSE06's band edges", "program": "VASP 6.6.1, with our DFT code for the band edges and the permittivity, and pydefect 0.10.1 for the correction", "known_error": "This sort of defect wasn't checked systematically, but donors' levels deeper than 0.1 eV were 0.4 eV from measured ones on average, and anion vacancies' 0.6 eV; formation energies were 0.5 eV off for Schottky and Frenkel pairs, nearly all in halides, and a like calculation of neutral oxygen vacancies was 0.8 eV off."}, "notes": ["Charges from +4 to 0 were calculated, in a supercell of 112 atoms whose images lie 12.1 Å apart. There, at one mean-value k-point, away from Γ, VASP relaxed 19 defect structures with PBEsol, and then, with r²SCAN, the best at each charge that the defect held. A relaxation stops, often at its first step in the second functional, once it is predicted to gain under 4 meV more in the first or 8 meV in the second, and that gain is counted. One that runs out of steps may have up to 50 meV left. The size correction (after Kumagai and Oba) uses a static permittivity of 6.2 to 6.8 by axis.", "The remaining notes are on the crystal's structure and ground state.", "The measured crystal that matches it was made under high pressure, and may be only metastable at normal pressure.", "A real form can lie above another if it is made at high pressure or temperature. DFT can also misrank two forms, as r²SCAN puts rutile above anatase, and hcp Co above bcc.", "The gap in r²SCAN is typically 20 to 30% too narrow, by our tests."], "caution": "Some of these results are doubtful; see the notes after them.", "values": {"host_band_gap_eV": 4.71, "stable_charges": [4, 2, 0], "further_charges_may_be_stable": true, "transition_levels": [{"charges": "+4/+2", "above_valence_band_eV": 2.81, "below_conduction_band_eV": 1.89}, {"charges": "+2/0", "above_valence_band_eV": 3.69, "below_conduction_band_eV": 1.01}], "formation_energy_with_fermi_level_at_valence_band_top_eV": {"+4": -6.79, "+3": -3.39, "+2": -1.16, "0": 6.23}, "formation_energy_with_fermi_level_in_mid_gap_eV": 2.62, "growth_for_these_energies": {"favours_the_defect": "most", "chemical_potentials_from_elements_at_0_K_eV": {"Si": -2.39}, "in_equilibrium_with": ["elemental Zn", "solid SiO₂ from the Materials Project"]}, "opposite_growth": {"chemical_potentials_from_elements_at_0_K_eV": {"Si": -6.99}, "in_equilibrium_with": ["O₂ gas at 1000 K and 1 bar", "solid ZnO from the Materials Project"], "adds_to_formation_energy_eV": 4.61}}, "structure": {"cell": {"a": 10.279, "b": 6.657, "c": 5.064}, "sites": [["Zn", "8d", 0.156, 0.0004, 0.1755], ["Si", "4c", 0.4079, 0.25, 0.1767], ["O", "4c", 0.0606, 0.25, 0.2383], ["O", "4c", 0.3878, 0.25, 0.8567], ["O", "8d", 0.1629, 0.5497, 0.795]], "relaxed_in": "r²SCAN", "starting_structure": "a measured one from the Crystallography Open Database"}, "ground_state": {"method": "r²SCAN", "program": "our DFT code", "energy_above_hull_meV_per_atom": 14, "magnetic_order": "none"}, "notes_on_the_results": {"notes": ["Aligned by the mean electrostatic potential, HSE06's valence-band top lies 0.92 eV below r²SCAN's, and its conduction-band bottom 0.41 eV above r²SCAN's, whose gap is 3.37 eV with the supercell's settings. Unless it is said below, a deep level stays put while those edges move, so its depth changes by that edge's shift.", "The level (+4/+2) takes more than one electron at once (negative U), and there the charge +3 lies 0.58 eV higher. The level (+2/0) is where those two charges cross, but the charge +1 may be stable between them, since no state was found that holds its electron, but with a calculated band mass of 0.38 free-electron masses that would be bound too tightly for a hydrogen-like model. The charge of 0 may not be stable at all, since the state at a charge of +1 may lie lower.", "At a charge of +2, it has 3 O at 1.73 to 1.79 Å, and one Zn atom has moved 3.1 Å away from it. At a charge of +4, it has 4 O at 1.62 to 1.71 Å, and one Zn atom has moved 3.2 Å away from it. At a charge of 0, it has 3 O at 1.59 to 1.83 Å, and one O atom has moved 1.5 Å off its site.", "From its element at 0 K, whatever else that would form, it costs 2.39 eV less.", "No run was made at a negative charge, since the search stops where PBEsol shows no level of the defect's own for more electrons, so such a state isn't ruled out.", "These further numbers aren't settled. By r²SCAN's own states, at +4, +3, +2, +1 and 0, (+2/+1) lies 0.25 eV inside the conduction band.", "O₂ is taken as no richer than at 1000 K and 1 bar, and all else is at 0 K. With the Fermi level less than 1.70 eV above the valence-band top its energy is below zero, so it would form until it had pushed the Fermi level back.", "The size correction reaches 4.3 eV, so the energy at a charge of +4 and +3 is less sure. Only its likeliest places were calculated, so a lower one may have been missed. At a charge of +2 and +4 it has pushed one Zn so far that it may have taken that atom's site, and left that atom as the interstitial. The two may then cost less apart. Only the nearest neighbours are listed, so longer bonds may be left out. HSE06 often makes so wide a gap too narrow, by a few tenths of an eV or, in the widest, by over 2 eV, so levels may lie further from one edge or both than is given, and one just inside the true gap may be missed. The edges' error also passes into the formation energies of charged states, and of those with a shallow or localised carrier.", "The remaining notes are on the crystal's structure and ground state.", "The crystal lies 14 meV per atom above another structure of this formula, a measured one (COD 9007627) in space group R-3."]}, "run_times": {"this_property": ["Our DFT code, r²SCAN single point (28 atoms, 36 k-points): 15 s on 4 vCPUs (AMD EPYC).", "Our DFT code, HSE06 single point (28 atoms, 18 k-points): 49 s on 16 vCPUs (AMD EPYC).", "Our DFT code, r²SCAN single point with band energies (28 atoms, 64 k-points, bands at 4 k-points): 20 s on 4 vCPUs (AMD EPYC).", "Our DFT code, r²SCAN DFPT Γ-point phonons, permittivity and Born charges with their ground state (28 atoms, 36 k-points, further k-points of its own for the field's response): 82 s on 16 vCPUs (AMD EPYC).", "pydefect, finite-size charge corrections, 18 runs: 2 to 3 s each on 4 vCPUs (AMD EPYC), summing to 45 s.", "Its runs, timed or not, include those on the perfect crystal, and any on an element, but not those behind its hull of competing phases."]}}